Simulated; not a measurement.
{"series": "Ions by the loss of O from Ru(O)X4, in the gas", "what_changes": "the ligand X", "about": "These values are gathered from the members' own records, and the series may have further members that aren't given here. A pair of members is compared in the methods that have both. The methods disagree on it if two put it in opposite orders, each by more than any stated margin, and it's otherwise too close to tell if one is within that margin. Signs are counted likewise. A percentage is null where the mean size is within the margin. Agreement between methods doesn't show that they're right.", "quantities": [{"quantity": "the threshold at 0 K of dissociative attachment, with the electron on what is lost, in eV", "methods_and_checks": ["A threshold is the least energy that an electron has to bring for the parts at rest, with no barrier or resonance calculated, and a negative one means that the step gives out energy. Single points in PySCF, in a triple-zeta basis with diffuse functions (quadruple zeta for CCSD(T)), on ωB97X-D3(BJ) structures, with a shared spin–orbit shift and, unless the value is vertical, zero-point energy. A member may never have been made. Each ion has the lowest form that any start reached. Other isomers weren't searched for, and may lie lower. Thresholds of attachment aren't checked against measurements."], "members": [{"member": "e⁻ + RuOF4 → RuF4 + O⁻ (X = F)", "note": "ωB97M-V is 0.40 eV from CCSD(T) for this value, so the main value is unsure. CCSD(T) is unsure, since its triples move it by 0.92 eV for this value.", "ωB97M-V": 1.74, "PBE0-D3(BJ)": 1.82, "r²SCAN-D4": 2.3, "B2GP-PLYP-D3(BJ)": 2.57, "CCSD(T)": 2.14}, {"member": "e⁻ + RuOCl4 → RuCl4 + O⁻ (X = Cl)", "note": "The methods disagree on the spin of RuCl4: the quintet is lower in r²SCAN-D4, by up to 0.03 eV. The relaxed RuCl4 is taken as the singlet in every method. ωB97M-V is 0.67 eV from CCSD(T) for this value, so the main value is unsure. Its own record has more doubts.", "ωB97M-V": 1.42, "PBE0-D3(BJ)": 1.71, "r²SCAN-D4": 2.15, "B2GP-PLYP-D3(BJ)": 2.47, "CCSD(T)": 2.1}, {"member": "e⁻ + RuOBr4 → RuBr4 + O⁻ (X = Br)", "note": "ωB97M-V is 0.60 eV from CCSD(T) for this value, so the main value is unsure. CCSD(T) is unsure, since its triples move it by 0.69 eV for this value.", "ωB97M-V": 1.54, "PBE0-D3(BJ)": 1.78, "r²SCAN-D4": 2.15, "B2GP-PLYP-D3(BJ)": 2.5, "CCSD(T)": 2.14}], "agreement": {"margin": 0.05, "all methods": {"on_each_member's_sign": {"agree": 3, "disagree": 0}, "on_each_pair's_order": {"agree": 0, "disagree": 0, "too_close_to_tell": 3}}, "PBE0-D3(BJ) against ωB97M-V": {"on_each_member's_sign": {"agree": 3, "disagree": 0}, "on_each_pair's_order": {"agree": 2, "disagree": 0, "too_close_to_tell": 1}, "mean_difference": 0.203, "mean_absolute_difference_as_percent_of_the_mean_size": 13.0, "mean_absolute_difference_in_changes_between_members_as_percent_of_their_mean_size": 65.6}, "r²SCAN-D4 against ωB97M-V": {"on_each_member's_sign": {"agree": 3, "disagree": 0}, "on_each_pair's_order": {"agree": 2, "disagree": 0, "too_close_to_tell": 1}, "mean_difference": 0.633, "mean_absolute_difference_as_percent_of_the_mean_size": 40.4, "mean_absolute_difference_in_changes_between_members_as_percent_of_their_mean_size": 53.1}, "B2GP-PLYP-D3(BJ) against ωB97M-V": {"on_each_member's_sign": {"agree": 3, "disagree": 0}, "on_each_pair's_order": {"agree": 2, "disagree": 0, "too_close_to_tell": 1}, "mean_difference": 0.947, "mean_absolute_difference_as_percent_of_the_mean_size": 60.4, "mean_absolute_difference_in_changes_between_members_as_percent_of_their_mean_size": 68.8}, "CCSD(T) against ωB97M-V": {"on_each_member's_sign": {"agree": 3, "disagree": 0}, "on_each_pair's_order": {"agree": 0, "disagree": 0, "too_close_to_tell": 3}, "mean_difference": 0.56, "mean_absolute_difference_as_percent_of_the_mean_size": 35.7, "mean_absolute_difference_in_changes_between_members_as_percent_of_their_mean_size": 87.5}}}, {"quantity": "the threshold at 0 K of dissociative ionisation, in eV", "methods_and_checks": ["A threshold is the least energy that an electron has to bring for the parts at rest, with no barrier or resonance calculated, and a negative one means that the step gives out energy. Single points in PySCF, in a triple-zeta basis with diffuse functions (quadruple zeta for CCSD(T)), on ωB97X-D3(BJ) structures, with a shared spin–orbit shift and, unless the value is vertical, zero-point energy. A member may never have been made. Each ion has the lowest form that any start reached. Other isomers weren't searched for, and may lie lower. The check that follows covers only the members that are marked as within it. On 16 measured thresholds of dissociative ionisation (of halomethanes, three hydrides and three carbonyls), ωB97M-V is off by a mean of 0.25 eV (2.1%), which passes the limit of 3% that was set beforehand, as do its trends."], "members": [{"member": "e⁻ + RuOF4 → RuF4⁺ + O + 2 e⁻ (X = F)", "note": "The methods disagree on the spin of RuF4⁺: the quartet is lower in r²SCAN-D4, by up to 0.04 eV. The relaxed RuF4⁺ is taken as the doublet in every method. ωB97M-V is 0.51 eV from CCSD(T) for this value, so the main value is unsure.", "ωB97M-V": 14.79, "PBE0-D3(BJ)": 14.8, "r²SCAN-D4": 15.19, "B2GP-PLYP-D3(BJ)": 15.47, "CCSD(T)": 15.3}, {"member": "e⁻ + RuOCl4 → RuCl4⁺ + O + 2 e⁻ (X = Cl)", "note": "ωB97M-V is 0.37 eV from CCSD(T) for this value, so the main value is unsure.", "ωB97M-V": 12.73, "PBE0-D3(BJ)": 12.58, "r²SCAN-D4": 12.85, "B2GP-PLYP-D3(BJ)": 13.19, "CCSD(T)": 13.1}, {"member": "e⁻ + RuOBr4 → RuBr4⁺ + O + 2 e⁻ (X = Br)", "ωB97M-V": 12.29, "PBE0-D3(BJ)": 12.05, "r²SCAN-D4": 12.29, "B2GP-PLYP-D3(BJ)": 12.56, "CCSD(T)": 12.55}], "agreement": {"margin": 0.05, "all methods": {"on_each_member's_sign": {"agree": 3, "disagree": 0}, "on_each_pair's_order": {"agree": 3, "disagree": 0}}, "PBE0-D3(BJ) against ωB97M-V": {"on_each_member's_sign": {"agree": 3, "disagree": 0}, "on_each_pair's_order": {"agree": 3, "disagree": 0}, "mean_difference": -0.127, "mean_absolute_difference_as_percent_of_the_mean_size": 1.0, "mean_absolute_difference_in_changes_between_members_as_percent_of_their_mean_size": 10.0}, "r²SCAN-D4 against ωB97M-V": {"on_each_member's_sign": {"agree": 3, "disagree": 0}, "on_each_pair's_order": {"agree": 3, "disagree": 0}, "mean_difference": 0.173, "mean_absolute_difference_as_percent_of_the_mean_size": 1.3, "mean_absolute_difference_in_changes_between_members_as_percent_of_their_mean_size": 16.0}, "B2GP-PLYP-D3(BJ) against ωB97M-V": {"on_each_member's_sign": {"agree": 3, "disagree": 0}, "on_each_pair's_order": {"agree": 3, "disagree": 0}, "mean_difference": 0.47, "mean_absolute_difference_as_percent_of_the_mean_size": 3.5, "mean_absolute_difference_in_changes_between_members_as_percent_of_their_mean_size": 16.4}, "CCSD(T) against ωB97M-V": {"on_each_member's_sign": {"agree": 3, "disagree": 0}, "on_each_pair's_order": {"agree": 3, "disagree": 0}, "mean_difference": 0.38, "mean_absolute_difference_as_percent_of_the_mean_size": 2.9, "mean_absolute_difference_in_changes_between_members_as_percent_of_their_mean_size": 10.0}}}, {"quantity": "the threshold at 0 K of dissociative attachment, with the electron on what remains, in eV", "methods_and_checks": ["A threshold is the least energy that an electron has to bring for the parts at rest, with no barrier or resonance calculated, and a negative one means that the step gives out energy. Single points in PySCF, in a triple-zeta basis with diffuse functions (quadruple zeta for CCSD(T)), on ωB97X-D3(BJ) structures, with a shared spin–orbit shift and, unless the value is vertical, zero-point energy. A member may never have been made. Each ion has the lowest form that any start reached. Other isomers weren't searched for, and may lie lower. Thresholds of attachment aren't checked against measurements."], "members": [{"member": "e⁻ + RuOF4 → RuF4⁻ + O (X = F)", "note": "ωB97M-V is 0.40 eV from CCSD(T) for this value, so the main value is unsure. CCSD(T) is unsure, since its triples move it by 1.31 eV for this value.", "ωB97M-V": -1.37, "PBE0-D3(BJ)": -1.07, "r²SCAN-D4": -0.23, "B2GP-PLYP-D3(BJ)": -0.49, "CCSD(T)": -0.97}, {"member": "e⁻ + RuOCl4 → RuCl4⁻ + O (X = Cl)", "note": "ωB97M-V is 0.60 eV from CCSD(T) for this value, so the main value is unsure. CCSD(T) is unsure, since its triples move it by 1.30 eV for this value.", "ωB97M-V": -1.36, "PBE0-D3(BJ)": -1.04, "r²SCAN-D4": -0.37, "B2GP-PLYP-D3(BJ)": -0.09, "CCSD(T)": -0.76}, {"member": "e⁻ + RuOBr4 → RuBr4⁻ + O (X = Br)", "note": "The methods disagree on the spin of RuBr4⁻: the sextet is lower in r²SCAN-D4, by up to 0.05 eV. The relaxed RuBr4⁻ is taken as the quartet in every method. ωB97M-V is 0.63 eV from CCSD(T) for this value, so the main value is unsure. Its own record has more doubts.", "ωB97M-V": -1.06, "PBE0-D3(BJ)": -0.75, "r²SCAN-D4": -0.11, "B2GP-PLYP-D3(BJ)": 0.35, "CCSD(T)": -0.42}], "agreement": {"margin": 0.05, "all methods": {"on_each_member's_sign": {"agree": 2, "disagree": 1}, "on_each_pair's_order": {"agree": 2, "disagree": 1}}, "PBE0-D3(BJ) against ωB97M-V": {"on_each_member's_sign": {"agree": 3, "disagree": 0}, "on_each_pair's_order": {"agree": 2, "disagree": 0, "too_close_to_tell": 1}, "mean_difference": 0.31, "mean_absolute_difference_as_percent_of_the_mean_size": 24.5, "mean_absolute_difference_in_changes_between_members_as_percent_of_their_mean_size": 6.5}, "r²SCAN-D4 against ωB97M-V": {"on_each_member's_sign": {"agree": 3, "disagree": 0}, "on_each_pair's_order": {"agree": 2, "disagree": 0, "too_close_to_tell": 1}, "mean_difference": 1.03, "mean_absolute_difference_as_percent_of_the_mean_size": 81.3, "mean_absolute_difference_in_changes_between_members_as_percent_of_their_mean_size": 61.3}, "B2GP-PLYP-D3(BJ) against ωB97M-V": {"on_each_member's_sign": {"agree": 2, "disagree": 1}, "on_each_pair's_order": {"agree": 2, "disagree": 0, "too_close_to_tell": 1}, "mean_difference": 1.19, "mean_absolute_difference_as_percent_of_the_mean_size": 93.9, "mean_absolute_difference_in_changes_between_members_as_percent_of_their_mean_size": 171.0}, "CCSD(T) against ωB97M-V": {"on_each_member's_sign": {"agree": 3, "disagree": 0}, "on_each_pair's_order": {"agree": 2, "disagree": 0, "too_close_to_tell": 1}, "mean_difference": 0.547, "mean_absolute_difference_as_percent_of_the_mean_size": 43.3, "mean_absolute_difference_in_changes_between_members_as_percent_of_their_mean_size": 77.4}}}]}